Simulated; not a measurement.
{"what": "The passage of one Sb atom through monolayer 1H-WS₂ with a vacancy of one W and three of its S neighbours (cut from the upper face).", "series": ["Metals through monolayer 1H-WS₂ with a vacancy of one W and three of its S neighbours (cut from the upper face) (the metal changes)", "Sb through openings in monolayer 1H-WS₂ (the opening changes)"], "method": "Plane-wave PAW DFT in our DFT code, with a smooth cutoff about 330 eV, Gaussian smearing of 0.01 eV, a dipole correction and a search for lower electronic states at each minimum and top. Structures, and every value that names no other method, are from r²SCAN+rVV10 on Γ alone, at its own lattice constant. The values of HSE06+rVV10, rev-vdW-DF2, RPBE are single points at those structures, and not their own minima or saddles. HSE06's rVV10 has our DFT code's own fitted damping. RPBE has no dispersion. Each value under energies includes the change that r²SCAN+rVV10 gave on a Γ-centred 3×3 k-mesh. The periodic cell is neutral, with one guest, and the sheet free-standing, with no substrate, metal film or field. Energies are static, with no zero-point or thermal terms, and with collinear spin and no spin–orbit coupling.", "search": "The learned potential PET-MAD-S 1.6 proposed the structures: it dropped the atom on up to ten spots of each face (or of one, where they're alike) and put it at 16 random places in the sheet, all within 2.4 Å of the defect's middle, and relaxed 9 ways through, of which 1 had its minima relaxed in DFT. The minima and tops given here were then relaxed in r²SCAN+rVV10, with every atom free and the cell fixed, the tops by a climbing elastic band. The atom was also dropped into the widest channel in r²SCAN+rVV10 itself. The path is the lowest over all those hops, which may be joined through copies by symmetry. Hops that looked far lower than the highest weren't climbed. No path was tried on which the atom stays behind in place of one of the sheet's, so a lower route may exist. The landings and the path were chosen on the coarser k-mesh. In choosing the deepest minimum, one more within 0.15 eV of the lowest was also compared on the finer one.", "lab_check": "The barriers are unchecked, as we found no measured one for a metal's passage through a known opening. Against related measurements, mostly on supported sheets or bulk crystals, r²SCAN+rVV10 missed two of our marks. Taking a top under the free atom's energy plus 0.3 eV as passable, it gave 4 of 5 reported outcomes (3 of them inferred with DFT's help), but not the only one that was blocked, Au at bilayer silica. For K on graphene it gave a binding 46% (0.46 eV) stronger, and a height just over 7% lower, than those on graphite, against marks of 25% and 7%. It met our marks on 6 bond lengths in graphene's holes (1.2% off on average; 4 are EXAFS fits of N-doped carbon powders) and on adatoms' sites and magnetism (5 of 6 right, but not Co's site).", "known_errors": "The search can miss a lower path or minimum. A second one, with other random starts and twice the effort, moved 5 of 58 random cases' barriers by over 0.1 eV: one down by 0.4 eV (53%), and four up by 8 to 14%. Another learned potential led DFT to a barrier over 0.1 eV lower in 2 of 27 (by 4 to 5%), and to such a deeper minimum in 1 of 28 (by 7% of its binding). Cells about twice as large moved 10 barriers by 0.05 eV on average (1.5% of their mean, but 45% of the smallest), and their binding energies by up to 7%, though the cases that depend most on the k-mesh weren't among them. In 4 cases VASP, on the same structures, differed by up to 0.02 eV in the barrier (at most 8%) and up to 0.13 eV in the binding energy (29% of that one).", "definitions": "A minimum counts if the guest has pulled none of the sheet's atoms from its place and lies within 3.2 Å of the defect's axis, or else only where no other was found. A landing is the lowest such one that an atom dropped from that side relaxed into, which can lie within the sheet, or at which the proposed paths stopped at over 2.1 Å from the middle on that side, if the way from there has the same top. A barrier is the path's top over that landing, so it leaves out the energy to get away again afterwards. The binding energy is the free atom's and the empty sheet's, less that of the deepest minimum that counts, which needn't lie on the path. A height is over the sheet's middle plane, as that lies about the atom. The solid metal is rhombohedral Sb.", "empty_sheet": {"cell": "W26S51", "unstrained_lattice_constant_A": 3.17, "faces_are_alike": false, "widest_straight_channel_radius_to_the_nuclei_A": 1.7, "cell_moment_muB": {"r²SCAN+rVV10": 0.0, "HSE06+rVV10": 0.0, "rev-vdW-DF2": 0.0, "RPBE": 0.0}, "highest_filled_and_lowest_empty_level_from_the_upper_vacuum_eV": {"r²SCAN+rVV10": [-5.67, -4.69], "HSE06+rVV10": [-5.92, -4.55]}, "about": "This is the lowest form that was found from starts near the plain cut. One whose atoms have hopped to other sites could be lower.", "largest_move_as_the_opening_relaxed_A": 2.45, "rebuilt": "Its lowest form that was found, which is used here, has moved one S from a height of -1.6 to 0.8 Å."}, "free_atom_moment_muB": {"r²SCAN+rVV10": 3.0, "HSE06+rVV10": 3.0, "rev-vdW-DF2": 3.0, "RPBE": 3.0}, "outcome": "In r²SCAN+rVV10 the opening holds the atom 2.3 eV more tightly than the perfect sheet does, so getting away costs more than passing.", "energies": {"barrier_from_above_eV": {"r²SCAN+rVV10": 1.43, "HSE06+rVV10": 1.45, "rev-vdW-DF2": 1.4, "RPBE": 1.28}, "barrier_from_below_eV": {"r²SCAN+rVV10": 1.29, "HSE06+rVV10": 1.3, "rev-vdW-DF2": 1.29, "RPBE": 1.2}, "binding_energy_eV": {"r²SCAN+rVV10": 2.52, "HSE06+rVV10": 2.91, "rev-vdW-DF2": 2.7, "RPBE": 1.71}, "top_over_the_free_atom_eV": {"r²SCAN+rVV10": -1.09, "HSE06+rVV10": -1.46, "rev-vdW-DF2": -1.3, "RPBE": -0.42}, "deepest_minimum_over_the_solid_metal_eV": {"r²SCAN+rVV10": 0.27}, "top_over_the_solid_metal_eV": {"r²SCAN+rVV10": 1.7}, "deepest_minimum_over_an_adatom_on_the_perfect_sheet_eV": {"r²SCAN+rVV10": -2.28, "HSE06+rVV10": -2.63, "rev-vdW-DF2": -2.41, "RPBE": -1.8}, "top_over_an_adatom_on_the_perfect_sheet_eV": {"r²SCAN+rVV10": -0.86, "HSE06+rVV10": -1.18, "rev-vdW-DF2": -1.01, "RPBE": -0.51}}, "agreement": {"barrier_from_above": "The 4 functionals span 0.17 eV (12% of r²SCAN+rVV10's value), and agree on the sign.", "binding_energy": "The 4 functionals span 1.20 eV (48% of r²SCAN+rVV10's value), and agree on the sign.", "top_over_the_free_atom": "The 4 functionals span 1.04 eV (95% of r²SCAN+rVV10's value), and agree on the sign."}, "rates": {"about": "log₁₀ of the passages a second of an atom at the upper landing, by Arrhenius's law with an assumed, and not calculated, attempt frequency of 10¹³ per second. It leaves out getting away on the far side, and the atom's leaving by easier ways.", "at_100_C": {"r²SCAN+rVV10": -6.3, "HSE06+rVV10": -6.6, "rev-vdW-DF2": -5.9, "RPBE": -4.3, "spread_in_decades": 2.3}, "at_400_C": {"r²SCAN+rVV10": 2.3, "HSE06+rVV10": 2.1, "rev-vdW-DF2": 2.5, "RPBE": 3.4, "spread_in_decades": 1.3}}, "landing_from_above": {"height_A": 1.8, "nearest_neighbours_A": {"S": [2.66], "W": [2.76, 2.83]}, "guest_hirshfeld_moment_muB": 0.03, "guest_bader_charge_e": 0.28, "largest_move_of_a_sheet_atom_A": 0.29, "cell_moment_muB": {"r²SCAN+rVV10": 1.0, "HSE06+rVV10": 1.0, "rev-vdW-DF2": 1.0, "RPBE": 1.0}, "highest_filled_and_lowest_empty_level_from_the_upper_vacuum_eV": {"r²SCAN+rVV10": [-5.4, -5.02], "HSE06+rVV10": [-5.68, -4.92]}}, "landing_from_below": {"height_A": -2.18, "nearest_neighbours_A": {"W": [2.77, 2.77]}, "guest_hirshfeld_moment_muB": 0.07, "guest_bader_charge_e": 0.4, "largest_move_of_a_sheet_atom_A": 0.33, "cell_moment_muB": {"r²SCAN+rVV10": 1.0, "HSE06+rVV10": 1.0, "rev-vdW-DF2": 1.0, "RPBE": 1.0}, "highest_filled_and_lowest_empty_level_from_the_upper_vacuum_eV": {"r²SCAN+rVV10": [-5.49, -5.18], "HSE06+rVV10": [-5.76, -5.09]}}, "top_of_the_path": {"height_A": -1.26, "nearest_neighbours_A": {"S": [2.49, 2.56, 2.61], "W": [2.63, 3.04, 3.13]}, "guest_hirshfeld_moment_muB": 0.08, "guest_bader_charge_e": 0.66, "largest_move_of_a_sheet_atom_A": 0.99, "cell_moment_muB": {"r²SCAN+rVV10": 1.0, "HSE06+rVV10": 1.0, "rev-vdW-DF2": 1.0, "RPBE": 1.0}, "highest_filled_and_lowest_empty_level_from_the_upper_vacuum_eV": {"r²SCAN+rVV10": [-5.61, -5.12], "HSE06+rVV10": [-5.86, -4.99]}, "energy_of_bending_the_sheet_alone_eV": 2.06}, "path": {"about": "From above to below, in r²SCAN+rVV10, without the finer mesh. Energies count from the landing from above, and the images' include the smearing's entropy.", "steps": [{"minimum_eV": 0.0, "height_A": 1.8, "nearest_neighbours_A": {"S": [2.66], "W": [2.76, 2.83]}}, {"hop": "climbed", "top_eV": 1.03, "images_height_A": [1.8, 1.51, 1.01, 0.63, 0.14, 0.34], "images_eV": [0.0, 0.36, 0.81, 1.03, 0.75, 0.56], "images_cell_moment_muB": [1.0, 1.0, 1.0, 1.0, 1.0, 1.0]}, {"minimum_eV": 0.56, "height_A": 0.34, "nearest_neighbours_A": {"S": [2.44], "W": [2.93, 2.94, 3.15, 3.17]}}, {"hop": "climbed", "top_eV": 1.47, "images_height_A": [0.34, -0.03, -0.51, -1.26, -1.7, -2.18], "images_eV": [0.56, 0.68, 1.15, 1.47, 0.76, 0.14], "images_cell_moment_muB": [1.0, 1.0, 1.0, 1.0, 1.0, 1.0]}, {"minimum_eV": 0.14, "height_A": -2.18, "nearest_neighbours_A": {"W": [2.77, 2.77]}}], "crosses_this_far_from_the_axis_A": 0.2}, "structures": {"about": "Cartesian positions in Å, from r²SCAN+rVV10, of the guest and of 24 of the sheet's atoms about its way.", "cell": [[14.265, 8.236, 0.0], [-14.265, 8.236, 0.0], [0.0, 0.0, 17.0]], "empty": ["W 4.72 -2.72 0.00", "W 3.17 0.02 -0.01", "S 4.71 -0.87 1.56", "S 4.72 -0.92 -1.58", "S -2.96 1.71 1.44", "S -3.17 1.83 -1.69", "S 1.16 -0.67 0.84", "W -1.57 2.78 -0.19", "S 0.06 1.61 -1.25", "S -1.55 4.51 1.47", "S -1.60 4.61 -1.67", "W 1.62 2.80 -0.10", "S 3.09 1.85 1.53", "S 3.17 1.78 -1.62", "S 1.56 4.56 1.51", "S 1.63 4.58 -1.64", "W -1.62 -2.80 -0.10", "S -0.05 -3.60 1.53", "S 0.05 -3.64 -1.62", "W 1.57 -2.75 -0.01", "S 3.10 -3.64 1.56", "S 3.16 -3.63 -1.58", "W -3.19 -0.04 -0.19", "S -1.36 -0.86 -1.25"], "landing_from_above": ["Sb -0.01 1.52 1.84", "W 4.72 -2.72 -0.02", "W 3.25 0.02 -0.04", "S 4.76 -0.88 1.53", "S 4.76 -0.93 -1.62", "S -3.19 1.75 1.49", "S -3.18 1.81 -1.63", "S 1.22 -0.59 0.78", "W -1.62 2.70 -0.06", "S 0.07 1.79 -1.48", "S -1.57 4.51 1.53", "S -1.56 4.56 -1.60", "W 1.66 2.77 -0.07", "S 3.21 1.84 1.50", "S 3.20 1.78 -1.64", "S 1.60 4.55 1.54", "S 1.60 4.61 -1.60", "W -1.62 -2.79 -0.09", "S -0.06 -3.59 1.55", "S 0.03 -3.63 -1.61", "W 1.54 -2.74 0.00", "S 3.10 -3.62 1.54", "S 3.13 -3.61 -1.58", "W -3.21 -0.04 -0.10", "S -1.30 -0.79 -1.10"], "landing_from_below": ["Sb 1.47 -0.86 -2.06", "W 4.73 -2.73 -0.04", "W 3.18 0.07 -0.09", "S 4.70 -0.90 1.51", "S 4.75 -0.91 -1.63", "S -2.96 1.72 1.43", "S -3.16 1.83 -1.71", "S 1.32 -0.77 1.11", "W -1.56 2.78 -0.20", "S 0.09 1.65 -1.32", "S -1.55 4.50 1.47", "S -1.60 4.61 -1.67", "W 1.61 2.84 -0.13", "S 3.07 1.87 1.50", "S 3.22 1.88 -1.64", "S 1.56 4.58 1.51", "S 1.63 4.64 -1.65", "W -1.64 -2.83 -0.11", "S -0.08 -3.61 1.52", "S -0.02 -3.73 -1.62", "W 1.53 -2.80 -0.08", "S 3.14 -3.63 1.52", "S 3.16 -3.66 -1.62", "W -3.17 -0.03 -0.19", "S -1.33 -0.89 -1.24"], "top_of_the_path": ["Sb 0.88 -0.04 -1.23", "W 4.72 -2.72 0.02", "W 3.24 0.08 -0.07", "S 4.70 -0.88 1.59", "S 4.77 -0.93 -1.58", "S -2.90 1.77 1.39", "S -3.20 1.81 -1.70", "S 1.28 -0.81 1.23", "W -1.48 2.77 -0.30", "S -0.04 2.10 -2.11", "S -1.49 4.47 1.40", "S -1.63 4.65 -1.73", "W 1.52 2.78 -0.29", "S 3.00 1.90 1.44", "S 3.27 1.86 -1.70", "S 1.52 4.48 1.39", "S 1.64 4.64 -1.74", "W -1.61 -2.84 -0.03", "S -0.07 -3.67 1.60", "S 0.02 -3.66 -1.59", "W 1.51 -2.81 0.06", "S 3.12 -3.66 1.59", "S 3.13 -3.62 -1.53", "W -3.19 -0.04 -0.12", "S -1.51 -0.94 -1.39"]}, "run_times": ["relaxation with r²SCAN+rVV10 in our DFT code (3 atoms): 5 s on 8 vCPUs (AMD EPYC).", "starting structures, relaxed by the learned potential PET-MAD-S 1.6 (77 atoms): 60 s on 4 vCPUs (AMD EPYC).", "r²SCAN+rVV10 relaxations in our DFT code, with searches for lower electronic states, 32 runs (77 to 78 atoms): 67 to 845 s each on 16 vCPUs (AMD EPYC, Intel Xeon).", "a search for resting places and paths, by the learned potential PET-MAD-S 1.6 (78 atoms): 692 s on 8 vCPUs (AMD EPYC).", "r²SCAN+rVV10 climbing elastic band in our DFT code, with a search for lower electronic states at its top, 2 runs (78 atoms): 647 to 1,498 s each on 16 vCPUs (AMD EPYC, Intel Xeon).", "single points in our DFT code, with searches for lower electronic states, by r²SCAN+rVV10, rev-vdW-DF2, RPBE, 6 runs (1 to 78 atoms): 32 to 827 s each on 16 vCPUs (AMD EPYC, AMD EPYC 9755, Intel Xeon).", "HSE06+rVV10 single point in our DFT code, started from r²SCAN+rVV10's, with searches for lower electronic states, 3 runs (78 atoms): 32 to 46 s each on one H100.", "single points in our DFT code, with searches for lower electronic states, by r²SCAN+rVV10 (77 atoms): 275 s on 16 vCPUs (AMD EPYC).", "HSE06+rVV10 single point in our DFT code, started from r²SCAN+rVV10's, with searches for lower electronic states, 2 runs (1 to 77 atoms): 19 to 36 s each on one H200.", "r²SCAN+rVV10 relaxation of the solid metal in our DFT code (2 atoms): 20 s on 8 vCPUs (AMD EPYC)."]}